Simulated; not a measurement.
{"defect": "a vacancy of O", "passivant": "2 N in place of 2 O beside it", "place": "1.0 Å into the amorphous Al₂O₃ from interface 1, the upper As-terminated (001) face of In₀.₅Ga₀.₅As under Al₂O₃", "stack": "Al₂O₃ on As-terminated In₀.₅Ga₀.₅As(001)", "series": ["the passivants of one O vacancy (at O246, a vacancy of O) in a stack of Al₂O₃ on As-terminated In₀.₅Ga₀.₅As(001), by the passivant"], "model": "The clean cell has 247 atoms and is 11.8 × 11.7 Å in the plane. It repeats 20 Å of In₀.₅Ga₀.₅As and 12 Å of amorphous Al₂O₃, with no vacuum. The cell is a periodic stack of 20 Å of In₀.₅Ga₀.₅As(001), at its own r²SCAN lattice in the plane, and 12 Å of amorphous Al₂O₃, of about 3.2 g/cm³. The alloy is ordered, with In and Ga in alternate planes that are normal to the interface. The channel's two faces have 13 As–Al and 4 As–H bonds, and 4 As–As between their own atoms. The film has just enough oxygen to close every shell. The learned potentials NEP89 and PET-MAD melted the film and cooled it over about 110 ps, with restraints that kept the faces' chosen bonds, the layers and a small dipole, and kept it from crystallising. It was chosen from several such quenches for a clean gap and a weak field in the channel, in r²SCAN. r²SCAN made and undid 12 defects in it, to let it settle, and relaxed its atoms and its period. A real interface has many local structures, and this is only one model. Its faces' As was allowed to bond to the film's metal but not to O, which sets a large dipole. Seven As atoms there are threefold. In HSE06 the film's bands, and probably its defects' levels with them, lie 1.7 eV lower against the channel than on a cation-terminated (001) face, and the barrier for electrons is 1.1 eV in place of 2.8. Measured barriers are nearer the latter.", "method": "Plane-wave PAW DFT in our DFT code, with waves that fade out about a cutoff of 510 eV and end at 561, the one k-point (¼, ¼, ¼) and 0.01 eV of Gaussian smearing. The meta-GGA r²SCAN and the screened hybrid HSE06 each relaxed all the atoms, at a fixed lattice. The learned potential PET-MAD, which knows no charge, relaxed 112 starts of the bare defect and 70 with the passivant, and proposed their forms. Rough neutral single points, and then the relaxed states' orbitals, suggested which charges could be stable with the Fermi level between about -1.6 and 1.4 eV on HSE06's scale below. No charge past ±4 was tried, nor past ±2 in a cell that differs from the clean one only by an O atom or an added H. r²SCAN relaxed the likeliest forms, and any that were built by rule, with the charge +2, +1 or 0 when bare and 0, −1 or −2 with the passivant. In each charge that the bare defect or the passivated one held, it also relaxed any new form among the lowest two that another learned potential found from those forms and 32 or more distortions. For the bare and the passivated defect that search had two rounds, whose starts and forms are counted together, repeats included. The second had more and other distortions, and handed up to twice as many forms to r²SCAN. In the end each charge's Gaussian was moved across the layers from the defect's centre, by its fitted dipole over that charge and by 4 Å at most. The dipole was fitted again there, and that correction is the one used unless it gave a lower energy. The forms were then ranked again. HSE06 relaxed the lowest of them, and further starts. Each charge's lowest state was then solved again with a free spin and a search for lower electronic states. A charge counts only if it stays at the defect, and its periodic images are removed by this study's own solution of Komsa and Pasquarello's model for layered dielectrics. The single points are only of the charges that HSE06 holds. So small a cell can't show a shallow level. A layer's band edges are calculated apart, in the same functional on a k-mesh, and lined up by the potential at its inner atoms. They are the bulk material's, and lack a thin layer's confinement, though a monolayer's are those of the lone sheet. A crystal's have r²SCAN's shift from spin–orbit coupling, which nothing else has, and a glass's lie in the tails of its bands. No energy has vibrations or temperature.", "known_errors": "Against 10 measured activation energies of H₂'s reaction with dangling bonds and of the H's loss, with zero-point terms, HSE06 was 0.35 eV off on average (16% of their size). That missed our marks, but beat predicting no change between like cases. The others' mean misses were: HISS 0.36 eV (17%), r²SCAN 0.39 eV (18%). At the Si and Ge of a channel, its barriers counted from H₂ in the gas were on average 0.33 eV too low (21%), and its energies to free an H atom 0.48 eV too high (18%). Some of the measured barriers count from H₂ dissolved in the oxide, which could move that first error by 0.1 eV (6%) either way. Those are all in Si, SiGe, SiC or SiO₂, and no other material's, passivant's or step's energy was checked. r²SCAN's anharmonic X–H stretches were on average 2.6% from 12 measured ones, some of them on free surfaces. That failed our check, as it did no better between like cases than predicting no change. Against 10 measured levels of dangling bonds at Si and SiC under SiO₂, HSE06 was 0.58 eV off on average (28% of the gap). That failed our check, as it did no better between like cases than predicting no change. On Si its +1/0 levels were on average 0.31 eV too low (28%), and its 0/−1 levels 0.13 eV too high (12%). On SiC those of a C adatom over a second-layer C, which may not be the measured centre, were 2.01 eV too high (62%). Against 46 measured levels of main-group defects in bulk crystals, placed in the middle of such stacks' channels, HSE06 gave a value for 43, and was 0.13 eV off on average (7% of the gap). That missed our marks, but beat predicting no change between like cases. Against 24 measured levels of transition metals placed likewise, HSE06 was 0.18 eV off on average (13% of the gap). That passed our check. Against 9 measured levels in insulators, which are less surely assigned, HSE06 gave a value for 7, and was 0.54 eV off on average (8% of the insulator's calculated gap), mostly too low. That missed our marks, but beat predicting no change between like cases. Against 36 measured valence offsets at insulators, HSE06 was 0.73 eV off on average (36% of their size), mostly too low. That missed our marks, but beat predicting no change between like cases. HSE06's isotropic hyperfine couplings were a median of 22% from 9 measured ones. That missed our marks, but beat predicting no change between like cases. This stack's HSE06 barrier for holes from In₀.₅Ga₀.₅As into amorphous Al₂O₃, as a mean over its interfaces, is 1.17 eV (44%) over one laboratory's measurement. This stack's HSE06 barrier for electrons from the valence edge of In₀.₅Ga₀.₅As into amorphous Al₂O₃, as a mean over its interfaces, is 1.76 eV (52%) under the median of 2 laboratories' measurements. A 4×4 k-mesh moved r²SCAN's formation energies of seven defects by up to 0.03 eV (about 1%) in a stack on Si that is 12 Å wide, and a Si vacancy's by 0.18 eV (about 5%) in one of 11 Å. The search for forms had one round unless the method says two, and it can miss a lower one, above all in a glass. After one round, a harder search put some charge over 0.1 eV lower in r²SCAN in 18 of 70 random defects, by 0.55 eV on average (19% of those formation energies) and up to 1.3. After two, a third round did so in 8 of 50 others, by 0.47 eV on average (23% of those formation energies) and up to 1.0. A state with fewer than two unpaired electrons had our DFT code's light search for lower electronic states, and its standard one lowered none of 180 such states. In 139 defects, VASP's r²SCAN levels on the same structures differed by 0.02 eV on average (0.8% of the first layer's HSE06 gap). In 73 cases drawn at random, a wider search from another seed found a passivated form over 0.1 eV lower in r²SCAN for 21, by up to 3.44 eV (74% of its binding energy). In 69 cases, VASP's r²SCAN binding energy on the same structures differed by 0.03 eV on average (0.5%).", "notes": ["Bare: In HSE06 these atoms have left their sites in the clean stack, by up to 2.2 Å: in charge 0, As103. The energies and levels of such a charge include that rearrangement.", "Bare: No vacancy was annealed. An ionic glass can close up around an ionised one, so charge +2 may reach lower forms, which would raise its levels. In two bulk cells of amorphous IGZO, anneals gained 0.5 to 0.9 eV, though much of that may have been the glass's own ageing.", "Bare: Other charges were tried only in r²SCAN, which gave none that HSE06 took up. This cell can't show a shallow level.", "Bare: The defect may have further levels in its own layer's wider gap, since a charge whose orbital lies in the bands of In₀.₅Ga₀.₅As can't be kept on it here.", "With the passivant: In HSE06 these atoms have left their sites in the clean stack, by up to 2.2 Å: in charge 0, Al119, Al180 and Al213; in charge −2, N248. The energies and levels of such a charge include that rearrangement.", "With the passivant: In charge −2 the atoms ended in different forms in HSE06 and r²SCAN, so part of their difference is one of structure.", "With the passivant: In HSE06's charge 0 the stack has rebonded well beyond the defect, and an atom over 5 Å away has moved by over 1 Å. Its energy and levels include that rearrangement.", "With the passivant: The defect may have further levels in its own layer's wider gap, since a charge whose orbital lies in the bands of In₀.₅Ga₀.₅As can't be kept on it here.", "With the passivant: A level within about 1 eV of an edge of amorphous Al₂O₃ may be that of a carrier which the glass traps by itself, beside the defect.", "With the passivant: In charge 0 it lies 2.1 Å into the amorphous Al₂O₃ from interface 1, the upper As-terminated (001) face of In₀.₅Ga₀.₅As under Al₂O₃.", "With the passivant: At a level outside the gap of In₀.₅Ga₀.₅As, one of the two charges would in time give its carrier to those bands. It stays at the defect here, since this thin cell's gap is wider or its own atoms hold it."], "conventions": "Edges, levels and orbitals count from each functional's own valence edge of In₀.₅Ga₀.₅As, where that layer comes nearest to the bare defect. A built-in field makes that edge vary with depth, which moves any energy that changes the charge. A binding energy is what it takes to remove the passivant, and a reaction energy is negative where passivation gives energy off. An energy at an edge or at mid-gap has the Fermi level there in In₀.₅Ga₀.₅As, and each defect in its lowest held charge. Atoms keep their numbers in the clean stack, added ones follow those, and z runs across the layers. Each near atom is at its periodic image nearest the defect, so a bond may cross the cell's edge. An IAO charge is an atom's charge in our DFT code's intrinsic atomic orbitals.", "band_edges_eV": {"HSE06": {"In₀.₅Ga₀.₅As": {"valence": 0.0, "conduction": 0.52}, "amorphous Al₂O₃": {"valence": -4.03, "conduction": 1.41}}, "HISS": {"In₀.₅Ga₀.₅As": {"valence": 0.0, "conduction": 0.84}, "amorphous Al₂O₃": {"valence": -4.64, "conduction": 1.87}}, "TASK": {"In₀.₅Ga₀.₅As": {"valence": 0.0, "conduction": 0.83}, "amorphous Al₂O₃": {"valence": -3.74, "conduction": 2.38}}, "r²SCAN": {"In₀.₅Ga₀.₅As": {"valence": 0.0, "conduction": 0.19}, "amorphous Al₂O₃": {"valence": -3.37, "conduction": 1.0}}, "G₀W₀ from HSE06, in the bulk crystal, on HSE06's scale, with no like correction to the defect's levels": {"known_error": "G₀W₀'s edges aren't shown to be better than the hybrids'. It has no vertex terms or vibrations, its gap of Si is 1.41 eV, or 26% over the 1.12 measured at room temperature, and a start from r²SCAN made seven crystals' gaps 6 to 15% narrower.", "In₀.₅Ga₀.₅As": {"valence": -0.53, "conduction": 0.14}}}, "reaction_energy_at_mid-gap_eV": {"exchanging atoms with N₂ molecules and O₂ molecules": {"HSE06": 6.49, "HISS": 6.82, "r²SCAN": 6.43}}, "effect on the gap of In₀.₅Ga₀.₅As": {"bare, it is neutral across the gap; with the passivant, it is neutral across the gap": ["HSE06", "HISS", "TASK", "r²SCAN"]}, "lowest_held_charges_as_the_Fermi_level_rises_through_that_gap": {"bare": {"HSE06": ["0"], "HISS": ["0"], "TASK": ["0"], "r²SCAN": ["0"]}, "passivated": {"HSE06": ["0"], "HISS": ["0"], "TASK": ["0"], "r²SCAN": ["0"]}}, "charge_transition_levels_eV": {"bare": "No deep level was found.", "passivated": {"−1/−2, which are never the lowest together in HSE06": {"HSE06": 0.23, "HISS": 0.43, "TASK": 0.5, "r²SCAN": 0.17}}}, "agreement_of_the_functionals": {"all_give_the_reaction_with_the_elements_one_sign": true}, "bare_at_mid-gap_in_HSE06": [{"charge": "0", "net_spin_moment_mu_B": 0, "atoms": [{"atom": "Al180", "bonds_angstrom": {"O151": 1.786, "O128": 1.789, "O154": 1.843, "As103": 2.432}, "bond_angles_degrees": [93.4, 107.8, 108.1, 111.7, 114.8, 118.3], "iao_charge": 1.15, "iao_charge_in_the_clean_stack": 1.36}, {"atom": "Al114", "bonds_angstrom": {"O191": 1.704, "O132": 1.846, "As103": 2.434, "As102": 2.517}, "bond_angles_degrees": [103.4, 104.7, 106.4, 107.5, 110.7, 123.2], "iao_charge": 0.93, "iao_charge_in_the_clean_stack": 1.11}, {"atom": "Al171", "bonds_angstrom": {"O145": 1.783, "O151": 1.87, "As103": 2.394, "As100": 2.421}, "bond_angles_degrees": [92.5, 95.8, 100.4, 110.5, 125.2, 128.8], "iao_charge": 0.8, "iao_charge_in_the_clean_stack": 1.11}, {"atom": "Ga96", "bonds_angstrom": {"As88": 2.402, "As104": 2.41, "As87": 2.452}, "bond_angles_degrees": [112.2, 118.9, 127.6], "iao_charge": 0.18, "iao_charge_in_the_clean_stack": 0.07}, {"atom": "As103", "bonds_angstrom": {"Al171": 2.394, "Al180": 2.432, "Al114": 2.434, "In95": 2.625}, "bond_angles_degrees": [71.5, 101.7, 109.3, 109.4, 113.0, 133.4], "iao_charge": -0.45, "iao_charge_in_the_clean_stack": -0.18}, {"atom": "As100", "bonds_angstrom": {"Al171": 2.421, "Ga92": 2.447, "In93": 2.621}, "bond_angles_degrees": [97.1, 106.0, 121.1], "iao_charge": -0.34, "iao_charge_in_the_clean_stack": -0.14}, {"atom": "O191", "bonds_angstrom": {"Al210": 1.692, "Al114": 1.704}, "bond_angles_degrees": [137.4], "iao_charge": -0.95, "iao_charge_in_the_clean_stack": -0.89}], "distances_across_the_defect_angstrom": {"Al180–Al171": 2.82, "Al180–Al114": 3.77, "Al114–Al171": 4.03}, "new_bonds_angstrom": {"As100–Al171": 2.42, "As103–Al114": 2.43, "As103–Al180": 2.43, "Al119–O228": 2.27, "O137–Al138": 2.16}, "broken_bonds_angstrom": {"Ga96–As103": 4.53, "As100–As103": 4.34, "Al171–O191": 3.95}, "largest_move_of_a_host_atom_angstrom": {"within 5 Å": 2.17, "beyond": 0.57}, "included_correction_for_periodic_images_eV": -0.02}], "passivated_in_HSE06": [{"charge": "0", "net_spin_moment_mu_B": 0, "atoms": [{"atom": "N248", "bonds_angstrom": {"Al119": 1.821, "Al171": 1.854, "Al157": 1.912, "Al180": 2.16}, "bond_angles_degrees": [82.8, 99.7, 106.1, 106.6, 118.9, 138.2], "iao_charge": -1.1}, {"atom": "N249", "bonds_angstrom": {"Al114": 1.856, "Al213": 1.879, "Al157": 1.909, "Al158": 1.917}, "bond_angles_degrees": [87.8, 101.7, 103.2, 105.8, 112.1, 140.4], "iao_charge": -1.11}, {"atom": "Al180", "bonds_angstrom": {"O195": 1.848, "O215": 1.867, "O128": 1.928, "O170": 2.018, "O154": 2.151, "N248": 2.16}, "iao_charge": 1.27, "iao_charge_in_the_clean_stack": 1.36}, {"atom": "Al114", "bonds_angstrom": {"O198": 1.816, "N249": 1.856, "O191": 1.858, "As102": 2.52}, "bond_angles_degrees": [88.7, 99.8, 102.8, 113.0, 123.3, 126.8], "iao_charge": 1.06, "iao_charge_in_the_clean_stack": 1.11}, {"atom": "Al171", "bonds_angstrom": {"O145": 1.756, "N248": 1.854, "O191": 1.9, "As103": 2.466}, "bond_angles_degrees": [89.0, 105.1, 107.6, 107.8, 111.0, 132.1], "iao_charge": 1.03, "iao_charge_in_the_clean_stack": 1.11}, {"atom": "Al109", "bonds_angstrom": {"O172": 1.838, "O239": 1.842, "O204": 1.846, "O238": 1.863, "O212": 1.877}, "iao_charge": 1.3, "iao_charge_in_the_clean_stack": 1.27}, {"atom": "O221", "bonds_angstrom": {"Al184": 1.772, "Al129": 1.793, "Al194": 1.797}, "bond_angles_degrees": [113.8, 116.4, 122.9], "iao_charge": -0.89, "iao_charge_in_the_clean_stack": -0.86}, {"atom": "Al119", "bonds_angstrom": {"O232": 1.698, "O202": 1.761, "O195": 1.796, "N248": 1.821}, "bond_angles_degrees": [94.1, 99.6, 100.7, 113.0, 115.7, 133.6], "iao_charge": 1.27, "iao_charge_in_the_clean_stack": 1.39}], "distances_across_the_defect_angstrom": {"Al114–Al171": 3.09, "Al180–Al171": 3.75, "Al180–Al114": 5.3}, "new_bonds_angstrom": {"Al114–O198": 1.82, "Al114–N249": 1.86, "Al119–O202": 1.76, "Al119–N248": 1.82, "O125–Al158": 2.09, "O128–Al213": 1.81, "O137–Al138": 2.17, "Al138–O154": 1.91, "O143–Al230": 1.84, "Al150–O244": 1.92, "Al157–N248": 1.91, "Al157–N249": 1.91, "Al158–N249": 1.92, "Al166–O209": 1.84, "O167–Al173": 2.07, "O170–Al180": 2.02, "Al171–N248": 1.85, "Al180–O195": 1.85, "Al180–O215": 1.87, "Al180–N248": 2.16, "O187–Al230": 1.92, "Al199–O201": 1.93, "O204–Al216": 1.93, "Al213–N249": 1.88, "O219–Al236": 1.93}, "broken_bonds_angstrom": {"Al109–O221": 2.47, "Al119–O170": 3.42, "O128–Al200": 2.72, "O143–Al166": 2.68, "Al150–O195": 3.08, "Al155–O164": 3.11, "Al158–O198": 2.76, "O172–Al213": 3.17, "Al184–O214": 2.84, "O187–Al194": 3.15, "Al188–O231": 2.29, "Al199–O202": 3.0, "O204–Al213": 3.73, "Al213–O219": 3.16, "O215–Al230": 3.39}, "largest_move_of_a_host_atom_angstrom": {"within 5 Å": 1.75, "beyond": 1.17}, "included_correction_for_periodic_images_eV": 0.0, "near_atoms_angstrom": {"N249": [0.91, -1.14, 0.37], "N248": [-0.73, 1.24, 0.74], "Al157": [0.46, 0.12, 1.74], "Al213": [-0.91, -1.6, 0.3], "Al171": [0.21, 1.79, -0.76], "Al114": [2.26, -0.51, -0.73], "O191": [2.03, 1.32, -0.51], "O154": [-1.1, -1.03, 2.01], "O128": [-2.48, -0.93, -0.29], "Al180": [-2.61, 0.28, 1.2], "Al158": [1.76, -2.52, 1.38], "Al119": [-1.34, 2.49, 1.91], "O148": [-1.12, -3.3, -0.16], "O145": [0.1, 3.54, -0.75], "As103": [-0.38, 1.82, -3.16], "O137": [0.0, 0.61, 3.64], "O125": [1.34, -1.45, 3.12], "O195": [-2.52, 1.38, 2.68], "O198": [3.76, -1.14, 0.08], "O116": [2.02, -3.44, -0.34], "O215": [-3.98, -0.88, 1.71], "O170": [-4.23, 1.28, 0.54], "As102": [3.06, -1.56, -2.88], "O232": [-2.01, 3.85, 1.13], "O202": [-0.65, 3.27, 3.32], "O172": [-2.9, -3.45, 1.94], "O204": [-0.81, -3.27, 3.64], "Al184": [-4.32, -2.47, 2.19], "Al109": [-2.39, -4.22, 3.53], "O221": [-4.27, -2.68, 3.95], "Al129": [-3.66, -1.42, 5.07], "O212": [-1.29, -5.65, 3.01], "O238": [-2.28, -4.03, 5.38], "O239": [-3.72, -5.46, 3.24], "Al194": [-5.56, -3.72, 4.66]}}, {"charge": "−1", "net_spin_moment_mu_B": 1, "atoms": [{"atom": "N248", "bonds_angstrom": {"Al180": 1.773, "Al171": 1.806, "Al119": 1.818}, "bond_angles_degrees": [107.7, 113.1, 136.9], "iao_charge": -1.16}, {"atom": "N249", "bonds_angstrom": {"Al114": 1.763, "Al158": 1.788, "Al157": 1.807}, "bond_angles_degrees": [114.7, 116.3, 128.9], "iao_charge": -1.15}, {"atom": "Al180", "bonds_angstrom": {"N248": 1.773, "O128": 1.799, "O154": 1.815}, "bond_angles_degrees": [103.6, 113.3, 116.8], "iao_charge": 1.1, "iao_charge_in_the_clean_stack": 1.36}, {"atom": "Al114", "bonds_angstrom": {"N249": 1.763, "O191": 1.846, "As102": 2.544}, "bond_angles_degrees": [103.4, 112.8, 128.8], "iao_charge": 0.8, "iao_charge_in_the_clean_stack": 1.11}, {"atom": "Al171", "bonds_angstrom": {"O145": 1.764, "N248": 1.806, "O191": 1.897, "As103": 2.441}, "bond_angles_degrees": [97.9, 102.3, 106.2, 106.3, 120.1, 120.2], "iao_charge": 0.96, "iao_charge_in_the_clean_stack": 1.11}], "distances_across_the_defect_angstrom": {"Al114–Al171": 2.85, "Al180–Al171": 2.89, "Al180–Al114": 3.38}, "new_bonds_angstrom": {"Al114–N249": 1.76, "Al119–N248": 1.82, "Al157–N249": 1.81, "Al158–N249": 1.79, "Al171–N248": 1.81, "Al180–N248": 1.77}, "largest_move_of_a_host_atom_angstrom": {"within 5 Å": 0.24, "beyond": 0.11}, "hirshfeld_spins": {"Al180": 0.25, "Al114": 0.21, "N249": 0.08, "Al171": 0.06}, "hyperfine_couplings_MHz": [{"atom": "Al180", "isotope": "Al-27", "isotropic": 230.1, "principal_values": [209.7, 210.5, 270.0]}, {"atom": "Al114", "isotope": "Al-27", "isotropic": 167.7, "principal_values": [151.8, 152.1, 199.0]}, {"atom": "As103", "isotope": "As-75", "isotropic": 119.2, "principal_values": [99.8, 107.6, 150.4]}, {"atom": "N248", "isotope": "N-14", "isotropic": 17.5, "principal_values": [14.4, 14.7, 23.5]}], "localised_orbitals": [{"eV": -2.07, "spin": "down", "filling": 1.0, "share_on_the_near_atoms": 0.45, "largest_shares": {"N249": 0.31}}, {"eV": -0.02, "spin": "up", "filling": 1.0, "share_on_the_near_atoms": 0.7, "largest_shares": {"Al180": 0.21, "Al114": 0.17, "N249": 0.09, "As103": 0.08}}, {"eV": 1.44, "spin": "down", "filling": 0.0, "share_on_the_near_atoms": 0.57, "largest_shares": {"Al114": 0.19, "Al180": 0.14, "As100": 0.05, "N249": 0.05}}], "included_correction_for_periodic_images_eV": 0.08}, {"charge": "−2", "net_spin_moment_mu_B": 0, "atoms": [{"atom": "N248", "bonds_angstrom": {"Al171": 1.828, "Al180": 1.864, "Al114": 1.9, "Al157": 2.105}, "bond_angles_degrees": [81.3, 87.7, 92.0, 110.3, 120.5, 161.7], "iao_charge": -1.11}, {"atom": "N249", "bonds_angstrom": {"Al114": 1.845, "Al158": 1.851, "Al157": 1.867, "Al230": 1.897}, "bond_angles_degrees": [89.6, 93.9, 108.3, 120.6, 121.1, 125.2], "iao_charge": -1.14}, {"atom": "Al180", "bonds_angstrom": {"O128": 1.833, "N248": 1.864, "O154": 1.931, "Al119": 2.596}, "bond_angles_degrees": [84.1, 94.4, 110.4, 112.0, 120.3, 134.7], "iao_charge": 0.86, "iao_charge_in_the_clean_stack": 1.36}, {"atom": "Al114", "bonds_angstrom": {"N249": 1.845, "O191": 1.883, "N248": 1.9, "As102": 2.544}, "bond_angles_degrees": [84.8, 95.5, 107.1, 110.6, 118.6, 137.0], "iao_charge": 0.98, "iao_charge_in_the_clean_stack": 1.11}, {"atom": "Al171", "bonds_angstrom": {"O145": 1.762, "N248": 1.828, "O191": 1.882, "As103": 2.434}, "bond_angles_degrees": [86.8, 99.1, 104.7, 113.8, 118.5, 134.5], "iao_charge": 1.02, "iao_charge_in_the_clean_stack": 1.11}, {"atom": "O137", "bonds_angstrom": {"Al178": 1.757, "Al192": 1.824, "Al138": 2.009}, "bond_angles_degrees": [90.9, 117.3, 146.5], "iao_charge": -0.9, "iao_charge_in_the_clean_stack": -0.89}, {"atom": "Al157", "bonds_angstrom": {"O168": 1.863, "N249": 1.867, "O154": 1.915, "O125": 1.935, "N248": 2.105}, "iao_charge": 1.22, "iao_charge_in_the_clean_stack": 1.31}, {"atom": "Al155", "bonds_angstrom": {"O226": 1.735, "O174": 1.752, "O243": 1.754, "O139": 1.818}, "bond_angles_degrees": [92.8, 104.8, 110.9, 112.6, 115.6, 120.5], "iao_charge": 1.37, "iao_charge_in_the_clean_stack": 1.34}], "distances_across_the_defect_angstrom": {"Al114–Al171": 2.58, "Al180–Al171": 3.03, "Al180–Al114": 3.72}, "new_bonds_angstrom": {"Al114–N248": 1.9, "Al114–N249": 1.84, "Al118–O183": 2.18, "Al119–Al180": 2.6, "O137–Al138": 2.01, "Al138–O154": 2.26, "Al157–N248": 2.11, "Al157–N249": 1.87, "Al158–N249": 1.85, "Al171–N248": 1.83, "Al180–N248": 1.86, "Al189–O198": 1.96, "Al230–N249": 1.9}, "broken_bonds_angstrom": {"O137–Al157": 2.56, "Al155–O164": 2.98, "Al184–O214": 2.78, "O215–Al230": 3.09}, "largest_move_of_a_host_atom_angstrom": {"within 5 Å": 0.93, "beyond": 0.55}, "included_correction_for_periodic_images_eV": 0.34}], "higher_forms_with_the_passivant": {"charge 0": {"HSE06": [{"eV_higher": 0.04, "net_spin_moment_mu_B": 0, "new_bonds_angstrom": {"Al114–O116": 1.82, "Al114–O198": 1.78, "Al114–N249": 1.82, "Al119–O202": 1.79, "Al119–N248": 1.86, "O125–Al158": 1.75, "O137–Al138": 1.92, "Al138–O154": 1.98, "O143–Al230": 1.85, "Al150–O244": 1.94, "Al157–O191": 1.87, "Al157–N248": 1.86, "Al157–N249": 1.82, "Al158–N249": 1.9, "Al166–O209": 1.8, "O167–Al173": 2.11, "Al171–N248": 1.88, "Al180–O195": 1.89, "Al180–O215": 1.89, "Al180–N248": 2.07, "O187–Al230": 1.89, "Al189–O222": 2.05, "Al199–O201": 1.97, "O204–Al216": 1.92, "Al213–N249": 1.88}, "broken_bonds_angstrom": {"Al114–O191": 3.3, "O116–Al158": 3.02, "Al119–O170": 3.64, "O125–Al157": 3.25, "O137–Al157": 3.07, "O143–Al166": 2.95, "Al150–O195": 3.26, "O154–Al157": 2.84, "Al155–O164": 3.2, "Al158–O198": 2.93, "O172–Al213": 2.77, "Al184–O214": 2.92, "O187–Al194": 3.11, "Al199–O202": 3.0, "O204–Al213": 2.83, "O215–Al230": 3.29}}], "r²SCAN": [{"eV_higher": 0.09, "net_spin_moment_mu_B": 0, "new_bonds_angstrom": {"Al114–O116": 1.83, "Al114–O198": 1.78, "Al114–N249": 1.82, "Al119–O202": 1.79, "Al119–N248": 1.86, "O125–Al158": 1.75, "O137–Al138": 1.92, "Al138–O154": 1.99, "O143–Al230": 1.85, "Al150–O244": 1.95, "Al157–O191": 1.87, "Al157–N248": 1.86, "Al157–N249": 1.82, "Al158–N249": 1.9, "Al166–O209": 1.8, "O167–Al173": 2.11, "Al171–N248": 1.88, "Al180–O195": 1.9, "Al180–O215": 1.89, "Al180–N248": 2.07, "O187–Al230": 1.89, "Al189–O222": 2.05, "Al199–O201": 1.98, "O204–Al216": 1.92, "Al213–N249": 1.88}, "broken_bonds_angstrom": {"Al114–O191": 3.29, "O116–Al158": 3.02, "Al119–O170": 3.62, "O125–Al157": 3.25, "O137–Al157": 3.07, "O143–Al166": 2.95, "Al150–O195": 3.24, "O154–Al157": 2.85, "Al155–O164": 3.2, "Al158–O198": 2.94, "O172–Al213": 2.77, "Al184–O214": 2.93, "O187–Al194": 3.12, "Al199–O202": 3.02, "O204–Al213": 2.83, "O215–Al230": 3.29}}, {"eV_higher": 0.28, "net_spin_moment_mu_B": 0, "new_bonds_angstrom": {"Al114–O198": 1.82, "Al114–N249": 1.84, "Al119–O202": 1.78, "Al119–N248": 1.84, "O137–Al138": 2.13, "Al138–O154": 2.0, "O143–Al230": 1.85, "Al150–O244": 1.96, "Al157–N248": 1.94, "Al157–N249": 1.9, "Al158–N249": 1.88, "Al166–O209": 1.84, "O167–Al173": 2.12, "Al171–N248": 1.84, "Al180–O195": 1.91, "Al180–O215": 1.87, "Al180–N248": 2.07, "O187–Al230": 1.91, "Al189–O222": 2.07, "Al199–O201": 1.95, "O204–Al216": 1.94, "Al213–N249": 1.87}, "broken_bonds_angstrom": {"Al119–O170": 3.63, "O143–Al166": 2.99, "Al150–O195": 3.14, "Al155–O164": 3.0, "Al158–O198": 2.34, "O172–Al213": 2.73, "Al184–O214": 2.88, "O187–Al194": 3.07, "Al199–O202": 2.94, "O204–Al213": 2.83, "O215–Al230": 3.35}}, {"eV_higher": 0.48, "net_spin_moment_mu_B": 0, "new_bonds_angstrom": {"Al114–O198": 1.89, "Al114–N249": 1.84, "Al119–N248": 1.96, "Al138–O154": 2.08, "O143–Al230": 1.85, "Al157–N248": 2.2, "Al157–N249": 1.93, "Al158–N249": 1.91, "Al166–O209": 1.85, "O167–Al173": 2.09, "Al171–N248": 1.89, "Al180–O215": 1.82, "Al180–N248": 1.87, "O187–Al230": 1.89, "Al189–O222": 2.12, "O204–Al216": 2.02, "Al213–N249": 1.87}, "broken_bonds_angstrom": {"Al109–O221": 2.34, "O143–Al166": 3.07, "Al155–O164": 2.79, "O172–Al213": 2.88, "Al184–O214": 2.79, "O187–Al194": 3.06, "O204–Al213": 2.7, "O215–Al230": 3.45}}, {"eV_higher": 0.6, "net_spin_moment_mu_B": 0, "new_bonds_angstrom": {"Al114–O198": 1.82, "Al114–N249": 1.78, "Al119–N248": 1.95, "O137–Al138": 2.11, "Al138–O154": 2.11, "O143–Al230": 1.85, "Al157–N248": 2.16, "Al157–N249": 1.82, "Al158–N249": 1.81, "Al166–O209": 1.84, "O167–Al173": 2.11, "Al171–N248": 1.9, "Al180–O215": 1.86, "Al180–N248": 1.86, "O187–Al230": 1.92, "Al189–O222": 2.25, "O204–Al216": 2.19}, "broken_bonds_angstrom": {"O125–Al157": 2.31, "O143–Al166": 3.04, "Al155–O164": 2.97, "Al158–O198": 2.66, "Al184–O214": 2.64, "O187–Al194": 2.99, "O215–Al230": 3.58}}, {"eV_higher": 1.51, "net_spin_moment_mu_B": 0, "new_bonds_angstrom": {"Al114–O198": 2.12, "Al114–N249": 1.77, "Al118–O183": 2.08, "Al119–N248": 1.86, "O125–Al192": 2.22, "O137–Al138": 2.09, "O143–Al230": 1.86, "Al157–N248": 2.05, "Al157–N249": 1.83, "Al166–O209": 1.83, "O167–Al173": 1.98, "Al171–N248": 1.92, "Al171–N249": 1.82, "Al180–O215": 1.84, "Al180–N248": 1.83, "O187–Al230": 1.91, "Al189–O222": 2.01}, "broken_bonds_angstrom": {"O125–Al157": 3.02, "O143–Al166": 3.13, "Al155–O164": 2.92, "Al171–O191": 3.88, "Al184–O214": 2.65, "O187–Al194": 2.96, "O215–Al230": 3.54}}, {"eV_higher": 1.59, "net_spin_moment_mu_B": 0, "new_bonds_angstrom": {"Al114–N249": 1.76, "Al119–N248": 1.86, "Al157–N249": 1.83, "Al158–N249": 1.83, "Al171–N248": 1.82, "Al180–N248": 1.75}}]}, "charge −1": {"r²SCAN": [{"eV_higher": 0.03, "net_spin_moment_mu_B": 1, "new_bonds_angstrom": {"Al114–N249": 1.76, "Al119–N248": 1.82, "O137–Al138": 2.21, "Al157–N249": 1.8, "Al158–N249": 1.79, "Al171–N248": 1.81, "Al180–N248": 1.78}, "broken_bonds_angstrom": {"Al155–O164": 2.76, "Al184–O214": 2.51}}]}, "charge −2": {"HSE06": [{"eV_higher": 0.07, "net_spin_moment_mu_B": 0, "new_bonds_angstrom": {"Al114–N249": 1.9, "Al119–N248": 1.8, "Al157–N249": 1.89, "Al158–N249": 1.86, "Al171–N248": 1.8, "Al180–N248": 1.79, "Al189–O198": 2.02, "Al230–N249": 1.93}, "broken_bonds_angstrom": {"Al155–O164": 2.82, "Al184–O214": 2.78, "O215–Al230": 3.34}}], "r²SCAN": [{"eV_higher": 0.06, "net_spin_moment_mu_B": 0, "new_bonds_angstrom": {"Al114–N248": 1.9, "Al114–N249": 1.84, "Al119–Al180": 2.59, "O137–Al138": 2.02, "Al138–O154": 2.28, "Al157–N248": 2.11, "Al157–N249": 1.87, "Al158–N249": 1.85, "Al171–N248": 1.83, "Al180–N248": 1.86, "Al189–O198": 1.97, "Al230–N249": 1.9}, "broken_bonds_angstrom": {"O137–Al157": 2.57, "Al155–O164": 3.01, "Al184–O214": 2.8, "O215–Al230": 3.06}}, {"eV_higher": 0.46, "net_spin_moment_mu_B": 0, "new_bonds_angstrom": {"Al114–N249": 1.79, "Al119–N248": 1.79, "O137–Al138": 2.13, "Al157–N249": 1.78, "Al158–N249": 1.77, "Al171–N248": 1.81, "Al180–N248": 1.79}}]}}, "run_times": ["r²SCAN relaxation in our DFT code, 16 runs (246 to 247 atoms): 140 to 942 s each on 16 vCPUs (AMD EPYC).", "search of the defect's forms with the learned potential PET-MAD, 4 runs (246 atoms): 146 to 944 s each on 16 vCPUs (AMD EPYC, Intel Xeon).", "r²SCAN single point with a search for lower states in our DFT code, 2 runs (246 to 247 atoms): 108 to 140 s each on 32 vCPUs (AMD EPYC).", "r²SCAN rough single points on the proposed forms in our DFT code, 15 runs (246 atoms): 31 to 585 s each on 16 vCPUs (AMD EPYC, AMD EPYC 9755, Intel Xeon, Intel Xeon Platinum 8488C).", "relaxations with a learned potential, and not DFT, 8 runs (246 atoms): 7 to 19 s each on one shared H100.", "HSE06 relaxation in our DFT code, 2 runs (246 to 247 atoms): 280 to 466 s each on 32 vCPUs (AMD EPYC, Intel Xeon).", "HSE06 single point with a search for lower states in our DFT code (247 atoms): 54 s on one H200.", "HSE06 single point with a search for lower states in our DFT code (246 atoms): 1,334 s on 60 vCPUs (Intel Xeon).", "r²SCAN relaxation in our DFT code, 23 runs (246 to 247 atoms): 14 to 42 s each on one H100.", "r²SCAN single point with a search for lower states in our DFT code, 6 runs (246 atoms): 15 to 24 s each on one H100.", "HSE06 relaxation in our DFT code, 5 runs (246 atoms): 23 to 34 s each on one H100.", "HSE06 single point with a search for lower states in our DFT code, 3 runs (246 atoms): 62 to 63 s each on one H100.", "HISS single point with a search for lower states in our DFT code, 2 runs (246 to 247 atoms): 81 to 82 s each on one H200.", "TASK single point with a search for lower states in our DFT code, 2 runs (246 to 247 atoms): 102 to 144 s each on 32 vCPUs (AMD EPYC).", "HISS single point with a search for lower states in our DFT code, 3 runs (246 atoms): 69 to 95 s each on one H100.", "TASK single point with a search for lower states in our DFT code, 3 runs (246 atoms): 15 to 19 s each on one H100."]}